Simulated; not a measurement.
{"formula": "KSnO(PO4)", "space_group": "Pna2_1", "property": "point defect", "of": {"defect": "Al on Sn's site", "site": ["Sn", "4a", 0.2482, 0.7548, 0.8029]}, "method": {"name": "r²SCAN supercell at one k-point, searched from several starting structures in PBEsol, relaxed in VASP, given its energies by single points in our DFT code, corrected for its size, and set against HSE06's band edges", "program": "VASP 6.6.1 for the supercells' structures, with our DFT code for their energies, our DFT code for the band edges and the permittivity, and pydefect 0.10.1 for the correction", "known_error": "Twenty-four acceptors' levels were 0.26 eV from measured ones on average, and mostly too deep; formation energies were 0.5 eV off for Schottky and Frenkel pairs, nearly all in halides, and a like calculation of neutral oxygen vacancies was 0.8 eV off. All those tests but the oxygen vacancies' had VASP's energies for the supercells, and not our DFT code's. The cells weren't relaxed again in our DFT code, which would usually change the energies only slightly. A capture's relaxation and emission peak are more sensitive to that."}, "notes": ["Charges from +1 to −1 were calculated, in a supercell of 128 atoms whose images lie 12.6 Å apart. There, at one mean-value k-point, away from Γ, VASP relaxed eleven defect structures with PBEsol, and then, with r²SCAN, the best at each charge that the defect held. A relaxation stops, often at its first step in the second functional, once it is predicted to gain under 4 meV more in the first or 8 meV in the second, and that gain is counted. One that runs out of steps may have up to 50 meV left. The size correction (after Kumagai and Oba) uses a static permittivity of 6.8 to 8.5 by axis. Of two sites it is on the one that is lowest at a charge of −1, by 0.04 eV in PBEsol. Its other charges were started only there, and on another site its levels may differ.", "The remaining notes are on the crystal's structure and ground state.", "The gap in r²SCAN is typically 20 to 30% too narrow, by our tests."], "caution": "Some of these results are doubtful; see the notes after them.", "values": {"host_band_gap_eV": 5.18, "stable_charges": [1, 0, -1], "transition_levels": [{"charges": "+1/0", "above_valence_band_eV": 0.73, "below_conduction_band_eV": 4.46}, {"charges": "0/-1", "above_valence_band_eV": 1.51, "below_conduction_band_eV": 3.67}], "formation_energy_with_fermi_level_at_valence_band_top_eV": {"+1": null, "0": 1.93, "-1": 3.45}, "formation_energy_with_fermi_level_in_mid_gap_eV": 0.85, "growth_for_these_energies": {"favours_the_defect": "most", "chemical_potentials_from_elements_at_0_K_eV": {"Al": -6.68, "Sn": -3.41}, "in_equilibrium_with": ["O₂ gas at 1000 K and 1 bar", "solid SnO₂ from the Materials Project", "solid K₃Al₂(PO₄)₃ from the Materials Project"]}, "unpaired_electrons": {"+1": null, "0": 1, "-1": 0}, "capture_of_a_carrier": {"charge_before": 0, "captures": "electron", "zero_phonon_line_eV": 3.67, "relaxation_energy_eV": 0.88, "mean_phonon_energy_meV": 75, "huang_rhys_factor": 11.8, "classical_barrier_to_nonradiative_capture_eV": 2.2, "emission_peak_if_radiative_eV": 2.79, "emission_width_at_300_K_eV": 0.64}}, "structure": {"cell": {"a": 13.192, "b": 6.553, "c": 10.789}, "sites": [["K", "4a", 0.1099, 0.1955, 0], ["K", "4a", 0.1271, 0.7757, 0.2575], ["Sn", "4a", 0.1271, 0.4978, 0.5536], ["Sn", "4a", 0.2482, 0.7548, 0.8029], ["P", "4a", 0.0009, 0.6575, 0.8035], ["P", "4a", 0.1762, 0.0012, 0.5508], ["O", "4a", 0.0133, 0.4884, 0.4151], ["O", "4a", 0.0135, 0.5212, 0.6868], ["O", "4a", 0.0923, 0.206, 0.2823], ["O", "4a", 0.0924, 0.7971, 0.8254], ["O", "4a", 0.1059, 0.8164, 0.529], ["O", "4a", 0.1073, 0.1859, 0.5739], ["O", "4a", 0.2282, 0.4847, 0.4168], ["O", "4a", 0.2357, 0.5352, 0.6781], ["O", "4a", 0.245, 0.0276, 0.4364], ["O", "4a", 0.2495, 0.9685, 0.6598]], "relaxed_in": "r²SCAN", "starting_structure": "a calculated one from the Materials Project"}, "ground_state": {"method": "r²SCAN", "program": "our DFT code", "energy_above_hull_meV_per_atom": 0, "magnetic_order": "none"}, "notes_on_the_results": {"notes": ["Aligned by the mean electrostatic potential, HSE06's valence-band top lies 0.84 eV below r²SCAN's, and its conduction-band bottom 0.28 eV above r²SCAN's, whose gap is 4.07 eV with the supercell's settings. These values leave out spin–orbit coupling, which hardly changes the ground state's gap. Unless it is said below, a deep level stays put while those edges move, so its depth changes by that edge's shift.", "The formation energies and levels are from single points in our DFT code with r²SCAN, at the same k-point, on the structures that VASP relaxed: the perfect cell's and the defect's at charges of +1, 0 and −1. The elements' energies are our DFT code's too, as the chemical potentials are. The structures, the spins, the orbitals that decide which states count and the relaxation that follows a capture are VASP's. So are r²SCAN's own gap and band edges above, and the energy by which the perfect crystal traps a carrier, which therefore compares only roughly with the energies here.", "At a charge of −1, it has 6 O at 1.83 to 2.08 Å, where Sn had 6 O at 1.97 to 2.14 Å. At a charge of 0, with one unpaired electron and 70% of the atoms' spin on two O, it has 6 O at 1.85 to 2.03 Å, where Sn had 6 O at 1.97 to 2.14 Å. At a charge of +1, it has 6 O at 1.74 to 2.07 Å, where Sn had 6 O at 1.97 to 2.14 Å, and lies 0.3 Å off the site, and one O atom has moved 0.9 Å off its site, and two O have formed a bond of 1.49 Å.", "At a charge of 0 the defect can capture an electron from the conduction-band bottom, which frees 3.67 eV. The atoms then move, by 2.4 amu^½ Å in mass-weighted distance, and give 0.88 eV to phonons, so the emission peaks at 2.79 eV. Of that relaxation, 0.39 eV is the correction for the cell's size, mostly for the ions' polarisation beyond it. The motion and its forces are only those within the cell. By the forces that set off that motion, the phonons' mean energy is 75 meV, and so the Huang–Rhys factor is 12. That makes the band 0.61 eV wide at half its height in the cold, and 0.64 eV at 300 K. The two states' parabolas cross 2.2 eV up, which is the classical barrier to capture without light. Any error in HSE06's gap passes into these energies. Stiff modes rule the phonons' mean energy, so the Huang–Rhys factor is a lower bound. The electron is taken from its band's edge, though by this method it first traps itself in this crystal, by 0.40 eV, which would lower the zero-phonon line by as much. In our tests in GaN, this method's emission peaks were 0.15 to 0.9 eV too low.", "O₂ is taken as no richer than at 1000 K and 1 bar, and all else is at 0 K. With the Fermi level less than 1.74 eV below the conduction-band bottom its energy is below zero, so it would form until it had pushed the Fermi level back.", "The level (+1/0) lies inside r²SCAN's own valence band, and would leave the gap if it moved with that edge to HSE06's. By this method, the last hole at a charge of +1 is bound hardly more deeply, if at all, than one that traps itself in the perfect crystal, which gains 1.09 eV with its self-interaction avoided. So it may belong or pass to the host, and that charge may not be stable. This Al has no valence electron left to give once the defect's charge is −1, so at +1 the further holes are on the host's atoms. Only the nearest neighbours are listed, so longer bonds may be left out. HSE06 often makes so wide a gap too narrow, by a few tenths of an eV or, in the widest, by over 2 eV, so levels may lie further from one edge or both than is given, and one just inside the true gap may be missed. The edges' error also passes into the formation energies of charged states, and of those with a shallow or localised carrier.", "With two or more holes, this defect may have a lower structure than the search found, since two O atoms can then bond, and not every pair was tried. So the values that this is likeliest to change aren't given, and the others are for the structures that were found."]}, "run_times": {"this_property": ["Our DFT code, r²SCAN single point (64 atoms, 12 k-points): 13 s on 16 vCPUs (Intel Xeon).", "Our DFT code, HSE06 single point (64 atoms, 8 k-points): 2.7 min on 32 vCPUs (Intel Xeon).", "Our DFT code, r²SCAN single point with band energies (64 atoms, 45 k-points, bands at 4 k-points): 51 s on 16 vCPUs (Intel Xeon).", "Our DFT code, r²SCAN DFPT Γ-point phonons, permittivity and Born charges with their ground state (64 atoms, 12 k-points, further k-points of its own for the field's response): 6.8 min on 16 vCPUs (AMD EPYC).", "pydefect, finite-size charge corrections, 12 runs: 2 to 4 s each on 4 vCPUs, summing to 32 s.", "Our DFT code, r²SCAN single point, 4 runs (128 atoms, 1 k-point): from 1.7 min to 6.4 min (spin-polarised) on 4 vCPUs (Intel Xeon), summing to 13 min.", "Its runs, timed or not, include those on the perfect crystal, and any on an element, but not those behind its hull of competing phases."]}}